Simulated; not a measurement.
{"material": "amorphous SiO₂/largely crystalline HfO₂ with an oxide layer of 50% Ce and 50% Ga", "family": "dipole layers between amorphous silica and largely crystalline hafnia", "design": {"dopant": "Ce", "codopant": "Ga", "share": 50}, "added_cations_1e14_per_cm2": {"Ce": 3.63, "Ga": 3.63}, "method": "Learned potentials made this structure. NEP89 quenched the two films, and PET-MAD relaxed them, and then, with every mass set to 25 u, melted the middle of the stack at 5000 K, held it at 3200 K for 4.5 ps, cooled it to 1400 K in 9 ps and then to 100 K, and relaxed it. r²SCAN at 500 eV (PAW, Γ point, dipole correction) then relaxed it for up to 12 steps, towards 0.12 eV/Å. Atoms tagged 0 stayed where the potentials put them, and those tagged 2 moved as one body. The undoped stacks' and crystalline oxides' values were calculated beforehand in the DFT code, with the same PAW files. A threshold shift is the vacuum step of a blank, which is the same stack with a layer of HfO₂, less this stack's.", "check_against_measurements": "This method missed its check: for six elements, differences between mean shifts were 0.32 V off, where 0.25 was allowed and predicting no change gives 0.44. That supports a large change's direction, and not its size. The other quantities are unchecked. No measured shift was compared for Ce. No measured shift was compared for Ga.", "limits": "There is no silicon channel, gate metal or fixed charge, and the layer was put at the interface by hand. The potentials have no explicit long-range electrostatics. PET-MAD's energies favour large dipoles more than r²SCAN's do, so it probably exaggerates differences between layers. The slab's free faces can set its gap. The melt's height is fixed by an assumed volume for each oxide, which the added thickness mostly repeats.", "note": "This is one small glass. Its step scatters from glass to glass by 0.6 to 1.2 V, depending on the layer, so only the mean of many is a prediction. A state's shares are as the DFT code divides it among the atoms, and another division would give other shares.", "zero_of_the_shifts": "The blank only adds HfO₂ to HfO₂, which should shift nothing, yet its vacuum step lies 0.26 ± 0.05 V from that of the stack with no layer, for an unknown cause. So the zero of these shifts is unsure by about that much, and those from the blank were mostly more negative than the measured ones. This layer's mean shift is negative from the blank and positive from the stack with no layer, so the calculation doesn't show which way it moves a threshold.", "threshold_shift_of_all_cells_V": {"mean": -0.253, "standard_error": 0.059, "cells": 126, "mean_from_the_stack_with_no_layer": 0.024}, "r2SCAN": {"vacuum_step_hafnia_less_silica_eV": -1.922, "slab_gap_eV": 1.388, "highest_filled_state_shares": {"O": 0.93, "Si": 0.03, "Hf": 0.0, "Ga": 0.0, "Ce": 0.03}, "lowest_empty_state_shares": {"O": 0.03, "Si": 0.0, "Hf": 0.0, "Ga": 0.0, "Ce": 0.97}, "threshold_shift_V": -0.081, "largest_force_left_eV_per_angstrom": 0.078, "dopants": {"Ce": {"effective_coordination_number": 3.37, "oxygen_bond_angstrom": 2.135, "share_of_its_oxygens_on_Si": 0.54, "share_of_its_oxygens_on_Hf": 0.23}, "Ga": {"effective_coordination_number": 3.9, "oxygen_bond_angstrom": 1.857, "share_of_its_oxygens_on_Si": 0.57, "share_of_its_oxygens_on_Hf": 0.21}}, "Si_O_Si_bridges": 40, "oxygens_on_one_Si": 17, "O_O_bonds": 0}, "structure_from_the_learned_potentials": {"cell_angstrom": [10.5, 10.5, 30.0], "elements": "O O Si O Si Si Si O O O O Si O O O O O O O Si O Si O Si O Si Si O O Si O Si O O O O O Si O O Si O Si Si O O Si O O O O Si Si O O O Si O Si O O O O O O O O Si O Si Si O Hf O O Hf O Hf O O Hf O Hf O O O O O Hf Hf O O Hf O O O O Hf O O Hf O O O O O O O Hf Hf O O O O Hf O Hf O Hf Hf O O Hf Hf Hf O O Hf O O Hf O Hf O O O O Hf O Hf O O O O Ga Ga Ga O O O Ce O O O O O O Ce O O Ga O Ce O O Ce", "tags": "0111000110110110100101010110110110111100010001011111101100011000100111012211111112222121122112112121121111221221212222211222112122222111221121211111111111111111111111", "positions_angstrom": [[1.367, 3.552, 9.32], [2.203, 1.551, 11.087], [6.73, 5.085, 9.834], [5.042, 5.551, 13.081], [2.68, 0.043, 7.524], [1.785, 3.06, 7.823], [7.221, 2.867, 6.208], [4.194, 3.141, 10.883], [9.054, 0.364, 10.774], [1.906, 1.447, 7.756], [6.469, 1.536, 10.47], [6.061, 6.513, 12.204], [5.672, 4.278, 8.911], [9.634, 4.948, 15.63], [3.273, 9.857, 15.285], [3.459, 10.0, 8.87], [3.806, 5.861, 15.281], [0.466, 3.497, 6.898], [2.461, 7.602, 8.85], [3.34, 9.522, 16.904], [6.526, 1.433, 5.807], [9.141, 7.2, 12.422], [8.234, 2.994, 7.56], [7.438, 0.231, 10.58], [9.153, 5.465, 6.83], [3.493, 6.169, 16.998], [6.589, 2.697, 14.408], [6.089, 9.77, 7.041], [10.248, 6.068, 12.012], [5.612, 9.601, 12.812], [8.081, 5.749, 9.149], [10.156, 9.638, 10.945], [5.956, 9.381, 14.384], [5.876, 3.805, 6.421], [1.822, 4.262, 11.713], [9.218, 8.324, 11.248], [5.928, 6.267, 10.616], [2.434, 3.102, 10.742], [10.291, 7.312, 8.144], [7.688, 7.738, 7.619], [4.943, 3.433, 7.732], [8.165, 2.973, 14.552], [8.811, 6.591, 7.951], [9.366, 3.856, 6.678], [3.839, 0.305, 6.377], [3.433, 8.686, 10.955], [5.399, 0.698, 6.773], [3.342, 3.423, 14.04], [10.209, 3.774, 13.221], [3.323, 6.501, 18.855], [7.64, 6.525, 12.558], [0.715, 4.94, 12.703], [9.665, 3.57, 14.748], [5.242, 8.067, 8.831], [6.885, 3.987, 11.034], [1.872, 8.204, 13.537], [3.756, 8.474, 9.402], [8.5, 3.417, 5.289], [6.584, 8.789, 8.208], [6.024, 2.445, 12.901], [9.396, 7.958, 13.814], [1.533, 9.385, 7.228], [3.312, 3.668, 7.521], [7.314, 9.8, 9.257], [6.865, 10.029, 11.929], [0.505, 9.265, 9.621], [5.182, 1.82, 7.964], [5.786, 2.782, 11.299], [0.575, 0.061, 14.747], [4.355, 4.614, 14.301], [1.046, 8.33, 8.407], [0.816, 9.974, 12.013], [8.496, 9.596, 23.177], [4.998, 0.532, 24.704], [10.05, 6.585, 18.708], [1.55, 0.104, 19.291], [5.016, 1.521, 20.948], [5.078, 5.349, 19.408], [8.432, 1.589, 20.664], [5.023, 9.278, 21.068], [10.279, 2.655, 20.564], [10.244, 5.464, 22.895], [1.492, 4.345, 23.181], [3.246, 0.208, 22.892], [3.244, 5.455, 22.886], [8.567, 9.316, 20.981], [10.246, 0.213, 22.884], [6.747, 4.009, 18.996], [1.519, 5.198, 19.217], [6.746, 6.931, 24.278], [1.494, 0.53, 24.705], [1.429, 9.287, 20.956], [4.989, 0.033, 19.458], [1.492, 2.972, 24.655], [4.75, 5.168, 17.385], [1.934, 10.229, 17.329], [4.991, 2.974, 24.659], [8.469, 5.306, 19.411], [3.244, 2.93, 22.699], [6.779, 9.356, 19.103], [6.692, 2.664, 20.57], [8.493, 5.784, 24.711], [3.308, 9.186, 19.122], [10.241, 4.088, 19.089], [3.232, 3.984, 19.148], [1.476, 4.077, 21.012], [10.245, 8.187, 22.698], [6.745, 8.185, 22.694], [6.788, 7.952, 20.573], [10.246, 6.934, 24.283], [4.995, 5.782, 24.7], [4.978, 6.821, 20.816], [10.246, 2.937, 22.697], [8.462, 4.087, 21.025], [3.246, 6.929, 24.274], [3.245, 8.181, 22.69], [10.247, 1.68, 24.279], [6.747, 0.212, 22.887], [6.746, 1.678, 24.282], [3.244, 2.633, 20.64], [6.455, 1.414, 18.865], [8.496, 0.53, 24.705], [1.495, 9.595, 23.176], [3.246, 1.678, 24.283], [10.224, 7.941, 20.558], [5.041, 4.069, 21.033], [8.495, 8.226, 24.651], [3.228, 7.856, 20.565], [4.994, 8.223, 24.648], [8.497, 2.972, 24.653], [4.995, 4.34, 23.18], [6.746, 5.46, 22.889], [8.496, 4.347, 23.183], [1.923, 5.55, 17.064], [0.499, 7.713, 16.025], [8.566, 6.759, 20.839], [1.498, 8.224, 24.649], [4.997, 9.594, 23.176], [1.518, 1.55, 20.854], [8.526, 0.152, 19.206], [1.497, 5.783, 24.706], [3.326, 2.307, 16.547], [6.74, 2.933, 22.702], [6.8, 6.507, 19.091], [9.806, 7.961, 17.4], [0.357, 8.814, 14.405], [2.613, 10.281, 11.508], [3.316, 1.244, 19.119], [10.163, 9.162, 18.867], [8.143, 8.154, 16.761], [5.082, 2.685, 17.172], [0.29, 2.636, 15.455], [1.441, 6.74, 20.566], [10.335, 1.206, 19.081], [5.389, 7.974, 12.476], [1.444, 5.619, 13.983], [5.718, 3.969, 15.04], [6.958, 9.806, 16.303], [3.569, 7.836, 16.695], [4.791, 10.209, 17.345], [0.7, 5.873, 15.622], [4.155, 10.325, 12.726], [3.646, 7.972, 14.177], [8.411, 0.344, 17.238], [6.222, 1.563, 15.518], [1.975, 1.49, 14.929]]}, "structure_after_r2SCAN": {"cell_angstrom": [10.5, 10.5, 30.0], "elements": "O O Si O Si Si Si O O O O Si O O O O O O O Si O Si O Si O Si Si O O Si O Si O O O O O Si O O Si O Si Si O O Si O O O O Si Si O O O Si O Si O O O O O O O O Si O Si Si O Hf O O Hf O Hf O O Hf O Hf O O O O O Hf Hf O O Hf O O O O Hf O O Hf O O O O O O O Hf Hf O O O O Hf O Hf O Hf Hf O O Hf Hf Hf O O Hf O O Hf O Hf O O O O Hf O Hf O O O O Ga Ga Ga O O O Ce O O O O O O Ce O O Ga O Ce O O Ce", "tags": "0111000110110110100101010110110110111100010001011111101100011000100111012211111112222121122112112121121111221221212222211222112122222111221121211111111111111111111111", "positions_angstrom": [[1.367, 3.552, 9.32], [2.247, 1.531, 11.05], [6.73, 5.085, 9.833], [5.007, 5.568, 13.065], [2.68, 0.043, 7.524], [1.785, 3.06, 7.823], [7.221, 2.867, 6.208], [4.217, 3.14, 10.875], [9.067, 0.286, 10.819], [1.906, 1.447, 7.756], [6.498, 1.521, 10.509], [6.056, 6.512, 12.207], [5.672, 4.278, 8.911], [9.724, 4.942, 15.661], [3.179, 9.878, 15.206], [3.459, 10.0, 8.87], [3.864, 5.936, 15.306], [0.466, 3.497, 6.898], [2.461, 7.602, 8.85], [3.35, 9.56, 16.793], [6.526, 1.433, 5.807], [9.164, 7.074, 12.48], [8.234, 2.994, 7.56], [7.455, 0.202, 10.599], [9.153, 5.465, 6.83], [3.581, 6.235, 17.035], [6.582, 2.768, 14.431], [6.089, 9.77, 7.041], [10.163, 5.817, 12.147], [5.643, 9.606, 12.855], [8.081, 5.749, 9.149], [10.198, 9.592, 10.981], [5.983, 9.442, 14.434], [5.876, 3.805, 6.421], [1.86, 4.206, 11.741], [9.36, 8.215, 11.332], [5.92, 6.267, 10.621], [2.462, 3.084, 10.72], [10.291, 7.312, 8.144], [7.688, 7.738, 7.619], [4.943, 3.433, 7.732], [8.174, 3.029, 14.533], [8.811, 6.591, 7.951], [9.366, 3.856, 6.678], [3.839, 0.305, 6.377], [3.448, 8.665, 10.96], [5.399, 0.698, 6.773], [3.371, 3.48, 14.191], [10.527, 3.539, 13.48], [3.432, 6.564, 18.852], [7.627, 6.49, 12.564], [0.79, 4.825, 12.795], [9.685, 3.503, 14.908], [5.242, 8.067, 8.831], [6.899, 3.985, 11.026], [1.832, 8.2, 13.472], [3.756, 8.474, 9.402], [8.5, 3.417, 5.289], [6.584, 8.789, 8.208], [6.026, 2.494, 12.922], [9.421, 7.787, 13.891], [1.533, 9.385, 7.228], [3.312, 3.668, 7.521], [7.314, 9.8, 9.257], [6.889, 9.995, 11.95], [0.505, 9.265, 9.621], [5.182, 1.82, 7.964], [5.804, 2.78, 11.306], [0.398, -0.011, 14.788], [4.395, 4.675, 14.34], [1.046, 8.33, 8.407], [0.859, 10.011, 12.022], [8.616, 9.581, 23.211], [5.118, 0.517, 24.738], [10.169, 6.633, 18.735], [1.675, 0.101, 19.366], [5.108, 1.498, 21.016], [5.248, 5.404, 19.401], [8.442, 1.594, 20.512], [5.184, 9.288, 21.11], [10.375, 2.677, 20.586], [10.363, 5.449, 22.93], [1.611, 4.33, 23.215], [3.366, 0.193, 22.926], [3.364, 5.441, 22.92], [8.69, 9.31, 21.0], [10.366, 0.198, 22.918], [6.93, 4.16, 19.106], [1.637, 5.218, 19.242], [6.865, 6.917, 24.312], [1.613, 0.515, 24.739], [1.508, 9.284, 21.03], [5.032, 0.086, 19.485], [1.611, 2.958, 24.689], [4.834, 5.21, 17.394], [1.964, 10.066, 17.424], [5.11, 2.959, 24.693], [8.594, 5.35, 19.488], [3.363, 2.915, 22.733], [6.862, 9.577, 19.149], [6.74, 2.711, 20.562], [8.612, 5.769, 24.745], [3.419, 9.273, 19.319], [10.36, 4.134, 19.143], [3.349, 3.998, 19.132], [1.608, 4.077, 21.029], [10.364, 8.172, 22.732], [6.864, 8.17, 22.728], [6.898, 8.053, 20.593], [10.365, 6.919, 24.317], [5.115, 5.768, 24.734], [5.104, 6.83, 20.834], [10.366, 2.922, 22.731], [8.616, 4.064, 21.078], [3.366, 6.914, 24.308], [3.365, 8.167, 22.724], [10.366, 1.666, 24.313], [6.866, 0.198, 22.921], [6.866, 1.664, 24.316], [3.336, 2.658, 20.666], [6.037, 1.792, 18.724], [8.616, 0.516, 24.739], [1.615, 9.581, 23.21], [3.365, 1.664, 24.317], [10.351, 7.935, 20.621], [5.127, 4.09, 21.035], [8.614, 8.211, 24.685], [3.354, 7.85, 20.632], [5.114, 8.209, 24.682], [8.617, 2.957, 24.687], [5.114, 4.326, 23.214], [6.866, 5.445, 22.923], [8.615, 4.333, 23.217], [2.025, 5.558, 17.088], [0.62, 7.682, 16.031], [8.684, 6.766, 20.912], [1.617, 8.209, 24.683], [5.116, 9.58, 23.21], [1.625, 1.56, 20.926], [8.771, 0.114, 19.179], [1.617, 5.768, 24.74], [3.006, 2.085, 16.521], [6.86, 2.919, 22.736], [6.936, 6.651, 19.102], [9.985, 8.003, 17.435], [0.339, 8.743, 14.42], [2.654, 10.273, 11.498], [3.359, 1.313, 19.109], [10.334, 9.187, 18.924], [8.366, 8.495, 16.844], [4.759, 2.653, 17.14], [0.1, 2.478, 15.76], [1.564, 6.734, 20.606], [10.493, 1.248, 19.109], [5.412, 7.973, 12.54], [1.532, 5.638, 13.992], [5.773, 4.07, 15.047], [6.975, 9.998, 16.349], [3.643, 7.892, 16.678], [4.762, 10.252, 17.315], [0.799, 5.849, 15.645], [4.185, 10.31, 12.715], [3.608, 7.971, 14.127], [8.281, 0.687, 17.374], [6.16, 1.632, 15.517], [1.742, 1.525, 14.831]]}, "run_times": ["melt and quench of 2 cells with the learned potential PET-MAD, 64 runs (166 atoms): 2,570 to 5,156 s each on 4 vCPUs (AMD EPYC, Intel Xeon).", "r²SCAN relaxation, 128 runs (166 atoms): 388 to 4,850 s each on 16 vCPUs (AMD EPYC, Intel Xeon).", "HSE06 single point, 4 runs (166 atoms): 879 to 1,239 s each on 16 vCPUs (AMD EPYC, Intel Xeon)."]}